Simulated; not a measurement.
{"formula": "C8H6O2N2S4", "space_group": "P-1", "property": "spin–orbit splittings at the band edges", "method": {"name": "r²SCAN with spin–orbit coupling", "program": "dft", "known_error": "In our tests on 11 semiconductors with no atom heavier than tellurium, r²SCAN's split-off energies were typically 5% under the measured ones (in Carrier and Wei, arXiv:cond-mat/0403409), while its gaps are usually too narrow, and its spin splittings have had only one test against measurement (Sakano et al., arXiv:1205.3005)."}, "notes": ["The bands, and so the gap, were made self-consistent with spin–orbit coupling, with no atom moved.", "The crystal has an inversion, which with time reversal keeps every level twofold, so no band's spins are split.", "Coordinates of k are in the reciprocal axes of the conventional cell."], "caution": "The crystal's structure or ground state is in some doubt; see the notes after the results.", "values": {"r²SCAN_gap_without_the_coupling_eV": 1.25, "r²SCAN_gap_with_the_coupling_eV": 1.25, "valence_top_at": "zone-boundary point k = (0.5, 0, 0.5)", "conduction_bottom_at": "zone-boundary point k = (0.5, 0.5, 0.5)", "valence_spin_splitting_meV": 0, "valence_spin_splitting_coefficient_α_eV_Å": 0, "conduction_spin_splitting_meV": 0, "conduction_spin_splitting_coefficient_α_eV_Å": 0}, "structure": {"cell": {"a": 4.685, "b": 5.493, "c": 10.492, "alpha": 82.37, "beta": 82.49, "gamma": 86.12}, "sites": [["C", "2i", 0.0401, 0.2569, 0.3576], ["C", "2i", 0.0844, 0.0271, 0.443], ["C", "2i", 0.2507, 0.4734, 0.1473], ["C", "2i", 0.4417, 0.0717, 0.2451], ["H", "2i", 0.0678, 0.5984, 0.1724], ["H", "2i", 0.2319, 0.4042, 0.0562], ["H", "2i", 0.4513, 0.5674, 0.1384], ["O", "2i", 0.1526, 0.5873, 0.6226], ["N", "2i", 0.2494, 0.269, 0.2505], ["S", "2i", 0.2944, 0.9628, 0.8715], ["S", "2i", 0.372, 0.8482, 0.3798]], "relaxed_in": "r²SCAN+rVV10", "starting_structure": "a measured one from the Crystallography Open Database"}, "ground_state": {"method": "r²SCAN+rVV10", "program": "dft", "energy_above_hull_meV_per_atom": 214, "magnetic_order": "none"}, "notes_on_the_results": {"notes": ["Without the coupling, neither edge is a threefold level that lies clear of the other bands, so no split-off energy is given.", "The remaining notes are on the crystal's structure and ground state.", "Its volume ends 6% smaller than in the measured structure from which it began. The calculation leaves out thermal and zero-point expansion.", "In our tests on crystals of molecules, so narrow a gap in r²SCAN+rVV10 was typically 25 to 40% narrower than HSE06's, which may itself be too narrow."]}, "run_times": {"this_property": ["r²SCAN single point (22 atoms, 40 k-points): 11 s on 4 vCPUs (AMD EPYC).", "r²SCAN single point (22 atoms, 144 k-points): 10 s on 16 vCPUs (AMD EPYC).", "r²SCAN single point with band energies, 3 runs (22 atoms, 40 k-points): from 7 s (bands at 45 k-points) to 10 s (bands at 75 k-points) on 16 vCPUs (AMD EPYC), summing to 26 s.", "r²SCAN+SOC single point with band energies (22 atoms, 40 k-points, with a search for the band edges over many further k-points): 14 s on 16 vCPUs (AMD EPYC).", "Together these used 14 vCPU-minutes."]}}